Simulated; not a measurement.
{"formula": "SrPtAu11", "space_group": "C2/m", "property": "relaxed structure and formation energy", "method": {"name": "r²SCAN", "program": "dft", "known_error": "On alloys and other crystals with few anions or none in our tests, it missed measured formation enthalpies by 0.05 eV per atom and volumes by 1.5% on average. Its competing phases and elements may have used any of our builds. Put on one zero, their energies agreed within 0.13 meV per atom in nine of ten, but about one magnetic run in fifty ended in another state."}, "notes": ["A learned potential took the relaxation's first steps, and DFT finished it. No distortion of lower symmetry was looked for, except any that an order of spins or orbitals brings, so the crystal may be unstable against one.", "The values with spin–orbit coupling rest on a further run, with no atom moved. All the others leave it out.", "The hull is built from a list of measured and predicted phases of these elements, in the same method. Most of those were relaxed by a learned potential and then loosely by DFT, which in a few left the potential's cell as it was.", "In our tests the cohesive energies of 22 transition metals missed by 0.4 eV per atom on average, and a compound carries its elements' errors in proportion.", "The states at the Fermi level are averaged over about 0.1 eV.", "A label such as Au1 counts that element's sites, in the structure's order.", "The formation energy is relative to fcc Sr (ferromagnetic in r²SCAN, unlike the real metal; the moments lower that metal by about 8 meV per Sr atom), fcc Pt and fcc Au.", "Our list of phases has no other structure of this formula, so none was compared."], "values": {"formation_energy_eV_per_atom": -0.225, "energy_above_hull_meV_per_atom": 12, "cohesive_energy_eV_per_atom": 3.7, "band_gap_eV": 0.0, "states_at_fermi_level_per_eV_per_atom": 0.27, "unenhanced_sommerfeld_coefficient_mJ_per_K2_per_mol_of_atoms": 0.63, "density_g_per_cm3": 16.29, "volume_Å3_per_atom": 19.21, "magnetic_order": "none", "formation_energy_with_spin_orbit_eV_per_atom": -0.222, "band_gap_with_spin_orbit_eV": 0.0, "states_at_fermi_level_with_spin_orbit_per_eV_per_atom": 0.27, "dimensions_of_bonding": 3, "is_polar": false, "nearest_neighbours_Å": {"Au–Au": 2.73, "Pt–Au": 2.78, "Sr–Au": 3.26}, "neighbours": {"Sr": "18 Au at 3.26 to 3.64 Å and 2 Pt at 3.57 Å", "Pt": "10 Au (4 at 2.78, 4 at 2.80 and 2 at 2.85 Å) and 2 Sr at 3.57 Å [icosahedron]", "Au1": "8 Au (4 at 2.73 and 4 at 2.95 Å), 2 Pt at 2.85 Å and 2 Sr at 3.64 Å [icosahedron]", "Au2": "10 Au at 2.74 to 2.93 Å and 2 Sr at 3.61 Å [icosahedron]", "Au3": "9 Au at 2.73 to 3.19 Å, 1 Pt at 2.78 Å and 2 Sr at 3.46 and 3.54 Å [distorted icosahedron]", "Au4": "1 Pt at 2.80 Å, 11 Au at 2.86 to 3.50 Å and 1 Sr at 3.26 Å"}, "lowest_mixture_of_other_formulas": [{"formula": "Sr2Au17", "space_group": "R-3m", "share_of_atoms": 0.439, "formation_energy_eV_per_atom": -0.305, "structure_is_from": "Alexandria"}, {"formula": "Au", "share_of_atoms": 0.377}, {"formula": "Sr2Pt5Au5", "space_group": "Pmmm", "share_of_atoms": 0.185, "formation_energy_eV_per_atom": -0.56, "structure_is_from": "Alexandria"}], "energy_above_that_mixture_meV_per_atom": 12}, "structure": {"cell": {"a": 5.692, "b": 13.256, "c": 7.13, "beta": 111.84}, "sites": [["Sr", "2a", 0, 0, 0], ["Pt", "2c", 0, 0, 0.5], ["Au", "2d", 0, 0.5, 0.5], ["Au", "4e", 0.25, 0.25, 0], ["Au", "8j", 0.1095, 0.3917, 0.2179], ["Au", "8j", 0.1542, 0.1729, 0.3504]], "relaxed_in": "r²SCAN", "before_relaxation": {"source": "a calculated one from the Alexandria database", "space_group": "C2/m", "cell": {"a": 5.685, "b": 13.394, "c": 7.262, "beta": 111.27}, "sites": [["Sr", "2a", 0, 0, 0], ["Pt", "2c", 0, 0, 0.5], ["Au", "2d", 0, 0.5, 0.5], ["Au", "4e", 0.25, 0.25, 0], ["Au", "8j", 0.1097, 0.3921, 0.2175], ["Au", "8j", 0.1542, 0.1735, 0.3511]]}}, "notes_on_the_results": {"notes": ["The relaxed crystal is itself among the listed phases, one from Alexandria.", "No lower state came from starting with parallel spins."]}, "run_times": {"relaxation_and_ground_state": ["The learned potential PET-MAD, first guess at the structure, which DFT may not use (13 atoms): 15 s on 4 vCPUs (Intel Xeon).", "r²SCAN single point, 2 runs (13 atoms): 21 s (144 k-points, light settings) and 24 s (40 k-points, spin-polarised) on 4 vCPUs (AMD EPYC).", "r²SCAN single point, 3 runs (13 atoms): from 11 s (144 k-points, spin-polarised, light settings) to 20 s (420 k-points) on 16 vCPUs (AMD EPYC), summing to 42 s.", "r²SCAN relaxation (13 atoms, 192 k-points, 6 steps): 21 s on 16 vCPUs (AMD EPYC).", "r²SCAN single point with band energies (13 atoms, 240 k-points, bands at 294 k-points): 40 s on 16 vCPUs (AMD EPYC).", "r²SCAN single point with density of states (13 atoms, 80 k-points, 640-point k-mesh for the density of states): 25 s on 16 vCPUs (AMD EPYC).", "r²SCAN+SOC single point with density of states (13 atoms, 80 k-points, 640-point k-mesh for the density of states): 78 s on 16 vCPUs (AMD EPYC).", "Together these used 59 vCPU-minutes."]}}